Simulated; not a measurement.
{"formula": "NaLi2PaS4", "space_group": "P2/m", "property": "effective masses", "method": {"name": "r²SCAN without spin–orbit coupling or phonons, as the bare bands' conductivity masses, averaged over each edge's carriers at 300 K", "program": "The DFT code and BoltzTraP2 26.3.1"}, "notes": ["A carrier's mass is the harmonic mean over directions.", "The distance to the next band is the least at one k-point, among the states within 0.1 eV of the edge.", "Values are capped at 50 mₑ. A heavier mass is only rough, and the interpolation's noise can make it far too light.", "In reality an actinide's 5f bands are much changed by spin–orbit coupling and by correlation, which are left out, so the figures for any edge that is made of them are only a rough guide.", "Coordinates of k are in the reciprocal axes of the conventional cell.", "The remaining notes are on the crystal's structure and ground state.", "Few compounds of Pa have been made, so a missing competing phase is likelier than usual.", "The gap in r²SCAN is typically 20 to 30% too narrow, by our tests.", "With spin–orbit coupling a gap in r²SCAN is usually too narrow, so it needn't be nearer the real one than the gap without."], "caution": "Some of these results are doubtful; see the notes after them.", "values": {"electron_mass_mₑ": 8.2, "electron_masses_by_direction_mₑ": {"along b": 4.8, "along [101]": 6.5, "at 2° from [10−1]": "over 50"}, "electron_density_of_states_mass_mₑ": 13, "effective_density_of_conduction_states_at_300_K_per_cm3": 1.1e+21, "conduction_bottom_at": "zone-boundary point k = (0, 0.5, 0)", "distance_to_the_next_conduction_band_eV": 0.1, "hole_mass_mₑ": 1.4, "hole_masses_by_direction_mₑ": {"at 15° from [10−1]": 0.9, "at 12° from [101]": 1.7, "along b": 2.5}, "hole_density_of_states_mass_mₑ": 4.2, "effective_density_of_valence_states_at_300_K_per_cm3": 2.2e+20, "valence_top_at": "near k = (0.34, 0.17, 0.38)", "distance_to_the_next_valence_band_eV": 0.17}, "structure": {"cell": {"a": 6.413, "b": 4.006, "c": 6.692, "beta": 108}, "sites": [["Na", "1a", 0, 0, 0], ["Li", "1e", 0.5, 0.5, 0], ["Li", "1g", 0.5, 0, 0.5], ["Pa", "1f", 0, 0.5, 0.5], ["S", "2m", 0.2473, 0, 0.7303], ["S", "2n", 0.2497, 0.5, 0.2687]], "relaxed_in": "r²SCAN", "starting_structure": "a calculated one from the Alexandria database"}, "ground_state": {"method": "r²SCAN", "program": "dft", "energy_above_hull_meV_per_atom": 44, "magnetic_order": "none"}, "notes_on_the_results": {"notes": ["Electrons, whose edge lies at the zone-boundary point k = (0, 0.5, 0): 4.80 mₑ along b, 6.47 along [101] and 590 at 2° from [10−1], with a harmonic mean of 8.23. Their density-of-states mass, with all bands and valleys, is 12.5 mₑ. At the edge's own wavevector, the next band lies 0.15 eV higher. Among the states within 0.1 eV of the edge, that vertical distance falls to about 0.10 eV.", "HSE06 puts the conduction bottom near k = (0.33, 0.33, −0.33), so the electrons' masses may differ from these."], "on_the_method": {"known_error": "We have no test on bands as narrow as its electrons', whose masses depend strongly on the functional, and whose real carriers often hop as small polarons."}}, "run_times": {"this_property": ["r²SCAN single point with band energies, 2 runs (8 atoms, 54 k-points): 6 s (bands at 1 k-point) and 9 s (bands at 96 k-points) on 4 vCPUs (Intel Xeon).", "r²SCAN single point with band energies, 4 runs (8 atoms, 54 k-points): from 5 s (bands at 320 k-points) to 7 s (bands at 265 k-points) on 16 vCPUs (Intel Xeon), summing to 23 s.", "BoltzTraP2, band interpolation and Boltzmann transport (8 atoms, 7 bands, 602 irreducible k-points): 10 s on 4 vCPUs (AMD EPYC).", "Together these used 7.8 vCPU-minutes."]}}